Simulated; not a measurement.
{"formula": "Ba3Sn2O7", "space_group": "I4/mmm", "property": "dielectric response", "method": {"name": "r²SCAN perturbation theory, at 0 K", "program": "dft", "known_error": "In our tests against measurements, in r²SCAN, electronic permittivities of main-group and closed-shell compounds were typically 4% too high (65 crystals), and static ones under 20 were 4% off (85, mostly measured at room temperature)."}, "notes": ["The indices and the reflectance, at normal incidence, hold well below the gap and above the vibrations, and the polarisability is by Clausius and Mossotti's relation. A single permittivity is a mean over directions, and the single index and the reflectance follow from the mean electronic permittivity. The principal indices are listed lowest first, and the birefringence is their spread.", "Tensors have x along a and y in the plane of a and b, and a Born tensor is that of the atom at its site's listed position, with a row for each direction of the field. An element's sites are numbered in the structure's order.", "The listed frequencies are harmonic, at Γ and transverse, with each degenerate set given once. Stability away from Γ wasn't calculated.", "The values leave out spin–orbit coupling.", "The remaining notes are on the crystal's structure and ground state.", "The gap in r²SCAN is typically 20 to 30% too narrow, by our tests."], "structure": {"cell": {"a": 4.148, "c": 21.563}, "sites": [["Ba", "2a", 0, 0, 0], ["Ba", "4e", 0, 0, 0.1853], ["Sn", "4e", 0, 0, 0.4038], ["O", "2b", 0, 0, 0.5], ["O", "4e", 0, 0, 0.3083], ["O", "8g", 0, 0.5, 0.0952]], "relaxed_in": "r²SCAN", "starting_structure": "a calculated one from the Open Quantum Materials Database"}, "values": {"static_permittivity": 17.2, "electronic_permittivity": 4.12, "ionic_permittivity": 13.1, "refractive_index": 2.03, "principal_refractive_indices": [2.027, 2.027, 2.038], "birefringence": 0.011, "reflectance_below_the_gap": 0.116, "electronic_polarisability_Å3_per_formula_unit": 22.6, "static_permittivity_tensor": [[18.8, 0, 0], [0, 18.8, 0], [0, 0, 14.0]], "electronic_permittivity_tensor": [[4.11, 0, 0], [0, 4.11, 0], [0, 0, 4.15]], "born_charges_e": [{"site": "Ba1", "mean": 2.72, "tensor": [[2.76, 0, 0], [0, 2.76, 0], [0, 0, 2.65]]}, {"site": "Ba2", "mean": 2.7, "tensor": [[2.58, 0, 0], [0, 2.58, 0], [0, 0, 2.95]]}, {"site": "Sn", "mean": 4.28, "tensor": [[4.43, 0, 0], [0, 4.43, 0], [0, 0, 3.97]]}, {"site": "O1", "mean": -2.35, "tensor": [[-1.92, 0, 0], [0, -1.92, 0], [0, 0, -3.22]]}, {"site": "O2", "mean": -2.37, "tensor": [[-2.11, 0, 0], [0, -2.11, 0], [0, 0, -2.89]]}, {"site": "O3", "mean": -2.4, "tensor": [[-3.31, 0, 0], [0, -2.01, 0], [0, 0, -1.87]]}], "infrared_active_frequencies_cm-1": [86, 128, 140, 146, 220, 246, 255, 309, 528, 607, 658], "permittivity_that_each_adds": [0.12, 4.07, 0.08, 1.51, 1.15, 0.03, 3.95, 1.36, 0.29, 0.47, 0.05], "other_optical_frequencies_cm-1": [73, 129, 133, 191, 233, 252, 261, 268, 411, 551, 608], "highest_polar_longitudinal_frequency_cm-1": 687}, "ground_state": {"method": "r²SCAN", "program": "dft", "energy_above_hull_meV_per_atom": 0, "magnetic_order": "none"}, "notes_on_the_results": {"notes": ["Of the 13.1 that the ions add to the mean permittivity, 4.07 comes from the vibration at 128 cm⁻¹ (kinetic energy 47% Ba, 33% Sn and 20% O), 3.95 from that at 255 cm⁻¹ (79% O and 21% Sn) and 1.51 from that at 146 cm⁻¹ (50% Ba, 32% Sn and 18% O). The lowest vibration that adds 0.1 or more is at 86 cm⁻¹ (98% Ba), and adds 0.12. The polar vibrations' mean frequency, weighted by what each adds and taken over inverse squares, is 172 cm⁻¹.", "The lowest optical vibration's kinetic energy is 71% Ba and 21% Sn, and the highest one's 97% O.", "The structure's symmetry forbids piezoelectricity."]}, "run_times": {"this_property": ["r²SCAN DFPT Γ-point phonons, permittivity and Born charges with their ground state (12 atoms, 100 k-points, 240-point k-mesh for the field's response in a reduced basis): 3.7 min on 16 vCPUs (AMD EPYC)."]}}